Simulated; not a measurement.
{"formula": "In2Se", "space_group": "C2/m", "property": "plasma frequency and Fermi velocity", "method": {"name": "r²SCAN+rVV10", "program": "The DFT code and BoltzTraP2 26.3.1", "known_error": "In our tests on 28 metals, its plasma frequencies missed the measured ones by 13% in the median and were mostly too high, most of all in the magnets Fe and FeSn, at 1.7 and 2.6 times the measured."}, "notes": ["BoltzTraP2 interpolated the bands from 952 irreducible k-points. The sums over the Fermi surface are at 300 K, without spin–orbit coupling. The plasma frequency is Drude's, unscreened. All electrons are taken to have one mean free path λ, which isn't calculated. Correlations that make electrons heavier are left out."], "caution": "The crystal's structure or ground state is in some doubt; see the notes after the results.", "structure": {"cell": {"a": 12.519, "b": 4.053, "c": 7.802, "beta": 125.76}, "sites": [["In", "4i", 0.0796, 0, 0.4071], ["In", "4i", 0.2318, 0, 0.2142], ["Se", "4i", 0.4083, 0, 0.1119]], "relaxed_in": "r²SCAN+rVV10", "starting_structure": "a calculated one from the Alexandria database"}, "values": {"plasma_frequency_eV": 3.48, "rms_fermi_velocity_1e5_m_per_s": 6.52, "resistivity_times_mean_free_path_1e-16_ohm_m2": 29.0, "lowest_plasma_frequency_eV": 3.3, "highest_plasma_frequency_eV": 3.74, "resistivity_times_mean_free_path_along_best_axis_1e-16_ohm_m2": 24.9, "resistivity_times_mean_free_path_along_worst_axis_1e-16_ohm_m2": 32.1}, "ground_state": {"method": "r²SCAN+rVV10", "program": "dft", "energy_above_hull_meV_per_atom": 55, "magnetic_order": "none"}, "notes_on_the_results": {"notes": ["The plasma frequency is 3.74 eV at 4° from the normal to the bc plane, 3.37 along b and 3.30 at 4° from c, with a root mean square of 3.48. On their own k-mesh, these sums have 0.29 states per eV and atom at the Fermi level.", "The resistivity times λ is 24.9 × 10⁻¹⁶ Ω m² at 12° from the normal to the bc plane, 31.1 along b and 32.1 at 12° from c, with a harmonic mean of 29.0.", "The remaining notes are on the crystal's structure and ground state.", "Another structure of this formula, one from Alexandria in space group P-3m1, lies 7 meV per atom below the crystal."]}, "run_times": {"this_property": ["r²SCAN+rVV10 single point with band energies, 5 runs (6 atoms, 288 k-points): from 8 s (bands at 137 k-points) to 12 s (bands at 952 k-points) on 16 vCPUs (AMD EPYC), summing to 55 s.", "BoltzTraP2, band interpolation and Boltzmann transport, 3 runs (6 atoms, 4 bands): from 7 s (137 irreducible k-points) to 9 s (952 irreducible k-points) on 4 vCPUs (AMD EPYC), summing to 23 s.", "Together these used 16 vCPU-minutes."]}}